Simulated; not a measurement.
{"formula": "InSnF3", "space_group": "P2_1/m", "property": "band gap under pressure", "method": {"name": "r²SCAN+rVV10, from cells of slightly less and more volume with the shape and atoms relaxed, at 0 K", "program": "dft", "known_error": "In our tests of r²SCAN on nine mostly stiff crystals without moments, the gap's dE/d ln V was on average 1.0 eV from the measured one and its dE/dP 7 meV per GPa, though a soft crystal's error per GPa can be many times that."}, "notes": ["Its molecules, chains or layers are only weakly bound to one another, so the modulus, and any slope per GPa, is rough.", "The slopes leave out spin–orbit coupling, which can change them.", "The remaining notes are on the crystal's structure and ground state.", "The gap of a halide in r²SCAN+rVV10 is typically 25 to 35% too narrow, by our tests."], "caution": "Some of these results are doubtful; see the notes after them.", "structure": {"cell": {"a": 4.388, "b": 5.875, "c": 7.453, "beta": 107.75}, "sites": [["In", "2e", 0.1216, 0.25, -0.0637], ["Sn", "2e", 0.7126, 0.25, 0.42], ["F", "2e", 0.1767, 0.25, 0.3507], ["F", "4f", 0.4078, 0.5132, 0.7939]], "relaxed_in": "r²SCAN+rVV10", "starting_structure": "a calculated one from the Alexandria database"}, "values": {"gap_slope_with_pressure_meV_per_GPa": -458, "gap_slope_with_log_volume_eV": 7.38, "least_direct_gap_slope_with_log_volume_eV": null, "hydrostatic_bulk_modulus_GPa": 16.1}, "ground_state": {"method": "r²SCAN+rVV10", "program": "dft", "energy_above_hull_meV_per_atom": 106, "band_gap_eV": 1.78, "band_gap_with_spin_orbit_eV": 1.76, "magnetic_order": "none"}, "notes_on_the_results": {"notes": ["With 2% less and more volume (steps of 0.02 in ln V), and the shape and atoms relaxed, the pressure changes by +0.35 and −0.30 GPa, which is a bulk modulus of 16.1 GPa. Each 1% of volume changes a by −0.08%, b by 0.26% and c by 0.88%, and the angles too.", "The r²SCAN+rVV10 gap changes by −154 meV when squeezed and by +142 meV when stretched, so dE/d ln V is 7.38 eV and dE/dP is −457.8 meV per GPa.", "The least direct gap changes by −158 meV when squeezed and by +139 meV when stretched. Those make no single slope. The squeezed side alone gives a dE/d ln V of 7.88 eV and the stretched side 6.94, and neither counts as a result.", "In this method a strain lowers the structure's energy, so it is mechanically unstable, and these results are for it with its symmetry kept.", "The remaining notes are on the crystal's structure and ground state.", "The crystal's relaxation moved far from the starting structure."]}, "run_times": {"this_property": ["r²SCAN+rVV10 relaxation in a fixed cell, 9 runs (10 atoms, 216 k-points): from 10 s (1 step) to 29 s (6 steps) on 16 vCPUs (Intel Xeon), summing to 2.8 min.", "r²SCAN+rVV10 single point with band energies, 3 runs (10 atoms): from 5 s (54 k-points, bands at 72 k-points) to 9 s (60 k-points, bands at 78 k-points) on 16 vCPUs, summing to 21 s.", "Together these used 50 vCPU-minutes."]}}